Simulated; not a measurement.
{"formula": "BeGeAs2", "space_group": "I-42d", "property": "second-order optical susceptibility", "method": {"name": "r²SCAN perturbation theory to third order, for the electrons at low frequency with the ions held", "program": "The DFT code, with our own scripts for the figures over directions", "known_error": "In our tests on CdTe, ZnGeP₂, GaAs and ZnO, whose gaps in r²SCAN are under 1.5 eV, the largest entries were 1.2, 1.2, 1.35 and 3.2 times those measured with infrared light (ZnO's by Zu et al., arXiv:2304.14532), and a smaller entry was far rougher."}, "notes": ["The response has local fields but no excitons, and keeps r²SCAN's own gap, which is about 0.9 eV on its k-mesh, though a mesh can miss the band edges.", "d is half of χ⁽²⁾, in Voigt's notation with x, y and z along a, b and c. Symmetry, and Kleinman's at low frequency, gives the entries that aren't listed, and all change sign in the inverted crystal.", "A powder's d is Kurtz and Perry's root mean square over orientations, which ignores phase matching. The largest d is a size, without its sign.", "Miller's ratio is the powder's d over the cube of the mean linear susceptibility.", "A direction in square brackets is a lattice vector's."], "caution": "Some of these results are doubtful; see the notes after them.", "structure": {"cell": {"a": 5.399, "c": 10.85}, "sites": [["Be", "4a", 0, 0, 0], ["Ge", "4b", 0, 0, 0.5], ["As", "8d", 0.2217, 0.25, 0.125]], "relaxed_in": "r²SCAN", "starting_structure": "a calculated one from the Materials Project"}, "values": {"powder_d_pm_per_V": 45.7, "largest_d_with_pump_and_harmonic_polarised_alike_pm_per_V": 62.4, "light_polarised_for_that_d": "along [221]", "d_pm_per_V": {"d14": 54.1}, "refractive_indices_for_light_polarised": {"across c": 3.348, "along c": 3.327}, "miller_ratio_pm_per_V": 0.044}, "ground_state": {"method": "r²SCAN", "program": "dft", "energy_above_hull_meV_per_atom": 0, "magnetic_order": "none"}, "notes_on_the_results": {"notes": ["The k-points, the basis and the real-space grids leave an error of up to about 11% of the largest entry of χ⁽²⁾. That is the program's own bound, whose part from the k-points was 2 to 25 times the true error in our tests.", "The remaining notes are on the crystal's structure and ground state.", "At its size, the gap in r²SCAN is typically 20 to 40% too narrow, by our tests, and can be under half the real one."]}, "run_times": {"this_property": ["r²SCAN DFPT Raman tensors and χ⁽²⁾ with their ground state (8 atoms, 5×5×5 k-mesh, 640-point k-mesh for the field's response in a reduced basis): 75 min on 16 vCPUs (Intel Xeon)."]}}